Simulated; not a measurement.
{"formula": "FeAuZn6", "space_group": "P4/mmm", "property": "electric field gradients and quadrupole couplings", "method": {"name": "r²SCAN", "program": "dft", "known_error": "In our tests on 74 crystals, none a known magnet or with a U, 83 quadrupole couplings lay typically 10% from the measured ones, but small ones can be far off, and in four salts with nearly degenerate d orbitals Fe's Mössbauer splittings were mostly 1.6 to 3 times too large."}, "notes": ["Spin–orbit coupling is left out, which can move the gradients at and beside Au. In our tests it moved some heavy elements' by next to nothing, and Bi's in Bi₂Se₃ by over half.", "The gradients are those of the magnetic state, whose order, uneven filling of the orbitals or slight distortion can give a site a gradient or an asymmetry that the structure's symmetry forbids.", "The remaining notes are on the crystal's structure and ground state.", "r²SCAN puts the magnetic metals Cr, Fe and Co too low in energy beside many of their compounds, so one that has been made can seem unstable, most of all where that element is among its competing phases.", "r²SCAN can give a metal moments that are too large, or that the real one lacks, and can choose the wrong order."], "caution": "Some of these results are doubtful; see the notes after them.", "values": {"sites": null}, "structure": {"cell": {"a": 3.874, "c": 7.466}, "sites": [["Fe", "1a", 0, 0, 0], ["Au", "1b", 0, 0, 0.5], ["Zn", "1c", 0.5, 0.5, 0], ["Zn", "1d", 0.5, 0.5, 0.5], ["Zn", "4i", 0, 0.5, 0.2385]], "relaxed_in": "r²SCAN", "starting_structure": "a guess, made by putting other elements into a known structure and scaling its cell"}, "ground_state": {"method": "r²SCAN", "program": "dft", "energy_above_hull_meV_per_atom": 46, "magnetic_order": "antiferromagnetic"}, "notes_on_the_results": {"notes": ["The gradients are for atoms at rest. Vzz is the tensor's principal value of largest size, in 10²¹ V/m², and η its asymmetry. C_Q is the size of eQVzz/h, for ¹⁹⁷Au, which has spin 3/2 and Q = +547 mb (Stone, IAEA, INDC(NDS)-0833, 2021). A site's number counts its element's sites in the structure's order. None is given as a value, since a gradient at Au didn't settle.", "The gradient at Au didn't settle, since its Vzz of about −0.13 changes by 0.66 on a coarser mesh of k-points.", "Vzz at other sites: Fe −0.67, Zn1 +2.60, Zn2 +1.93, Zn3 +1.44.", "At another element's site that isn't called unsure, a coarser mesh of k-points may change the gradient by up to a quarter, or by 0.04 × 10²¹ V/m² where it is small."]}, "run_times": {"this_property": ["r²SCAN single point with electric field gradients, 2 runs (16 atoms, spin-polarised, 800 eV cutoff): 64 s (392 k-points) and 73 s (864 k-points) on 16 vCPUs (AMD EPYC)."]}}